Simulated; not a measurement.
{"formula": "YPtGe2", "space_group": "Cmcm", "property": "Bader charges", "method": {"name": "r²SCAN, with Bader's analysis of the density", "program": "our DFT code", "known_error": "In our tests on over 100 crystals, our DFT code's and VASP's mean charges of an element differed by 0.01 e in the median, and by about 0.3 e at most, in perchlorates, where our DFT code's match a calculation with all the electrons."}, "notes": ["Sites are numbered by element in the order of the structure's list, and are given only where an element's atoms differ by 0.05 e or more.", "A Bader charge is not an oxidation state: in a salt it's usually smaller, and in an alloy it also counts how the atoms share the space.", "Our own script averages the atoms' charges, and gives any maximum of the density on a bond between two like atoms of a non-metal or metalloid to those atoms.", "Electrons between the atoms, as in an electride, count as an atom's unless the density has a maximum there.", "The values leave out spin–orbit coupling."], "caution": "The crystal's structure or ground state is in some doubt; see the notes after the results.", "structure": {"cell": {"a": 4.097, "b": 17.492, "c": 4.37}, "sites": [["Y", "4c", 0, 0.1043, 0.25], ["Pt", "4c", 0, 0.3281, 0.25], ["Ge", "4c", 0, 0.4663, 0.25], ["Ge", "4c", 0, 0.7454, 0.25]], "relaxed_in": "r²SCAN", "starting_structure": "a calculated one from the Alexandria database"}, "values": {"mean_charges_e": {"Y": 1.77, "Pt": -1.43, "Ge": -0.17}, "charges_of_unlike_sites_e": {"Ge1": -0.65, "Ge2": 0.3}, "mean_basin_volumes_Å3": {"Y": 16.1, "Pt": 24.0, "Ge": 19.1}}, "ground_state": {"method": "r²SCAN", "program": "our DFT code", "energy_above_hull_meV_per_atom": 64, "magnetic_order": "none"}, "notes_on_the_results": {"notes": ["The remaining notes are on the crystal's structure and ground state.", "The crystal lies 64 meV per atom above another structure of this formula, one from the Materials Project in space group Immm."]}, "run_times": {"this_property": ["Our DFT code, r²SCAN single point with Bader charges (8 atoms, 540 k-points): 36 s on 4 vCPUs (Intel Xeon)."]}}